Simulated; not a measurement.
{"formula": "Ba2BiFeS5", "space_group": "Pnma", "property": "a calculation that gave no result", "of": "relaxed structure and ground state", "method": {"name": "optB88-vdW", "program": "VASP 6.6.1", "in_general": "The crystal is relaxed with density functional theory in VASP, a plane-wave PAW code, using optB88-vdW, a nonlocal van der Waals functional, with spin. DFT starts from a learned potential's guess (PET-MAD or PET-OMat) where that lies near the starting structure, and from the starting structure too where the guess goes far. A few collinear magnetic orders are tried wherever a moment survives, and the relaxation keeps the starting symmetry unless such an order lowers it. All this is at 0 K, for perfectly ordered crystals, without zero-point energy, spin–orbit coupling or a Hubbard U. VASP gives the energies, forces and stresses, and our own optimiser moves the atoms and the cell, with the stress corrected for the finite cutoff."}, "notes": ["Its times may leave out other runs that it had begun."], "structure": {"relaxed_in": null, "starting_structure": "a measured one from the Crystallography Open Database", "before_relaxation": {"space_group": "Pnma", "cell": {"a": 12.121, "b": 8.913, "c": 8.837}, "sites": [["Ba", "8d", 0.1774, 0.0089, 0.1166], ["Bi", "4c", 0.4827, 0.25, 0.9673], ["Fe", "4c", 0.4052, 0.25, 0.3279], ["S", "4c", 0.0054, 0.25, 0.963], ["S", "4c", 0.2249, 0.25, 0.3835], ["S", "4c", 0.2854, 0.25, 0.8737], ["S", "8d", 0.0552, 0.5457, 0.6815]]}}, "notes_on_the_results": {"notes": ["It was stopped before it finished."]}, "run_times": {"this_calculation": ["The learned potential PET-OMat, first guess at the structure, which DFT may not use (36 atoms): 11 s on 4 vCPUs (AMD EPYC).", "VASP, optB88-vdW single point, 17 runs: from 4.2 min (36 atoms, 18 k-points, light settings) to 59 min (72 atoms, 12 k-points, spin-polarised) on 32 vCPUs, summing to 5.8 h.", "The learned potential PET-OMat, finite-difference Hessian to precondition DFT's relaxation, 2 runs: 12 s (36 atoms) and 27 s (72 atoms) on 4 vCPUs (AMD EPYC).", "VASP, optB88-vdW relaxation, 2 runs (spin-polarised): 36 min (36 atoms, 18 k-points, 4 steps) and 2.5 h (72 atoms, 9 k-points, 8 steps) on 32 vCPUs.", "VASP, optB88-vdW single point with band energies, unfinished (72 atoms, 12 k-points, spin-polarised): 10 h on 32 vCPUs (AMD EPYC).", "Together these used 605 vCPU-hours."]}}